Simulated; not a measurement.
{"property": "capture of carriers at a defect's level", "host": "monoclinic HfO₂", "formula": "HfO2", "space_group": "P2_1/c", "defect": "As on a site of O", "symbol": "As_O", "level": "(+3/+2)", "lies_on": "site 1 of O's 2 kinds (4 Hf at a mean 2.20 Å in the crystal)", "method": "Every value is calculated by DFT, and not measured, in our plane-wave PAW DFT code. Each is under its method's name: the screened hybrid HSE06; DD-r²SCAN, which is r²SCAN with a share of 1/ε∞ = 0.22 of unscreened exact exchange; the middle-range hybrid HISS; or plain r²SCAN, whose gap is too narrow. The cell has 144 sites, on r²SCAN's lattice, with one mean-value k-point and smooth cutoffs centred on 510 eV (HSE06 and HISS) and 540 eV (DD-r²SCAN and r²SCAN). Each charge's start came from a search of many sites, shapes and spins in r²SCAN and HSE06. HSE06 relaxed those starts. To find two states that a downhill path joins, one charge's structure is then given the other charge and relaxed. Each method relaxed both states at those spins, and followed each along the line through the minima, with closed shells kept unpolarised. Lower electronic states were searched for at both minima's structures, and not at the other points. The points take a looser SCF tolerance than the default, which moved a test's energy by under 0.2 meV. Where the carrier leaves its orbital on the defect, the difference of the two curves is extended as a straight line. Levels have Kumagai and Oba's correction (Phys. Rev. B 89, 195205), and count from that method's own band edges. The ions beyond the cell are added, as a second vibration that a point charge displaces, to the relaxation energies, Huang–Rhys factors, light, barriers and cross-sections. Cross-sections follow Alkauskas, Yan and Van de Walle (Phys. Rev. B 90, 075202), on each method's anharmonic curves. All take HSE06's electron–phonon coupling with the bands within 26 meV of the edge, uncorrected for the cell's charge, and a point charge's Sommerfeld factor at HSE06's harmonic mean mass. That analysis is by our own code. There is no spin–orbit coupling, dispersion term, vibrational entropy or narrowing of the gap by vibrations.", "lab_check": {"result": "This kind missed most of the marks that were set before it was compared with measurements. Only its levels passed. The figures are HSE06's, mostly for Si, Ge and GaN, and no gate oxide or silicon nitride was checked.", "levels": "Passed in HSE06 and DD-r²SCAN, and missed in the other two. 55 of 57 were found, and missed by 0.13 eV on average (10% of the gap), and by up to 0.67. DD-r²SCAN's missed by 0.13, HISS's by 0.18 and r²SCAN's by 0.28. Differences within a host missed by 0.14 eV, which is 90% of their mean size, though those over 0.2 eV had the right sign in 93% of pairs. The only three in oxides (Ga₂O₃ and ZnO) were all about 0.4 eV too shallow (34 to 71% of their depth). HSE06's gaps of GaN and AlN are 8% too narrow, and the other hybrids' 5 to 16% too wide. Oxides' gaps may be further off.", "relaxation_energies": "Missed. 20 were too large by 0.17 eV on average (53% of the measured mean), as an offset and not a factor, and the other hybrids' were larger still. In GaN about 0.07 eV of that comes from how the measured ones are defined. Changes within a host were good to 28%, and those over 0.1 eV had the right sign in 96% of pairs. Ten phonon energies were 37% too low, largely as they leave out the ions beyond the cell.", "light": "Missed. All 16 energies were too low, by 0.45 eV on average (17%; DD-r²SCAN's missed by 12% and HISS's by 11%) and by up to 1.3 in ZnO, though changes over 0.2 eV within a host all had the right sign. Ten widths in GaN were within 11% on average, but their order was unreliable.", "cross_sections": "Missed badly. 30 of 44 got a value. The 16 that release under three times their relaxation energy were off by a median factor of 10, and by up to 10⁵. The other 14 were off by a median factor of about 6,000, and by up to 10¹⁰ or more, nearly all too low, as were all 7 at attractive centres.", "barriers": "Missed. The cross-sections' own had a value for only 11, which missed by 0.02 eV on average, or as much as their size. Of the 16 classical barriers on the curves, 8 were under 0.1 eV, and the rest were 0.12 to 2.3 eV. So a high barrier or a small cross-section here doesn't show that the real capture is slow."}, "known_error": "A random sample, of 69 levels of 25 defects, was repeated in HSE06 in a cell about twice as large, at one k-point. In gaps over 2 eV the levels moved by 0.3% of the gap on average, the relaxation energies by 1.5% of their mean and the barriers by 5% of theirs. In narrower gaps those were 1.3%, 7% and 27%, the last mostly in a few cases. Cross-sections typically moved under twofold, but at worst by over 10⁵ (in Ge). By the later, fuller set of those repeats, about one in nine distances between the minima, and one in seven Huang–Rhys factors, moved by 10% or more. Searching 26 crossings in all coordinates changed their barriers by about 20% of their mean, and lowered 5 by over 0.1 eV. In a small cell, VASP's HSE06 repeated 172 sums of the two relaxation energies to 0.3% of their mean in the wider gaps, and to 0.5% in the narrower. In one more it ended in another electronic state, and was 55% higher. A barrier that rests on an extended curve is rough. Searching 47 defects again, with three times the random moves, found a state that was over 0.1 eV lower at 5 of their 154 stable charges (3%), all in oxides.", "definitions": "Q is the mass-weighted distance along the straight line from the higher charge's minimum (x = 0) to the lower's (x = 1). A charge's relaxation energy is its energy at the other's structure above its own minimum. Its phonon energy is from the cell's curvature along Q about that minimum, and its Huang–Rhys factor counts the phonons in its relaxation. A barrier on the curves is the least classical energy at which the two states meet, with the carrier at its band's edge. Tunnelling or a crossing off the line can make a real activation energy far lower, and a repulsive centre's field adds to it. Marcus's is (released − λ)²/4λ, for the mean relaxation energy λ, where the two are within twofold. A capture is inverted if it releases more than the final charge's relaxation energy. Light's energies are vertical ones, between the level and that band's edge. They're given where they lie in the gap and both charges keep the carrier on the defect, and don't show that it glows. A width is at half height, for a Gaussian. It takes one vibration along the line for all those in the cell, and so is narrower than they would give wherever soft and stiff ones both take part. A cross-section is for direct capture by many phonons alone, into one final structure, and is the coefficient over √(3kT/m), with the density-of-states mass. It leaves out capture through excited or hydrogen-like states, other vibrations, Auger capture and light, so a real one can be far larger. The carrier is taken to be in its band, though many oxides trap holes by themselves. A host's atom between the sites, with an empty site beside it, has sometimes just swung aside by about 1 Å, with its bonds whole. A small v is a vacancy.", "notes_with_values_in_HSE06_unless_they_name_another_method": ["In this host HSE06 traps a hole with no defect, about 0.11 eV from its band's edge. So a defect binds one only by as much as its level is deeper than that.", "Some of these results are doubtful; see the notes after them."], "band_gap_eV": {"HSE06": 5.72, "DD-r²SCAN": 6.58, "HISS": 6.58, "r²SCAN": 4.59}, "level_above_valence_band_eV": {"HSE06": 3.81, "DD-r²SCAN": 4.21, "HISS": 4.44, "r²SCAN": 2.93}, "distance_between_the_minima_u½Å": {"HSE06": 4.23, "DD-r²SCAN": 4.33, "HISS": 4.35, "r²SCAN": 4.23}, "longest_move_of_an_atom_Å": {"HSE06": 0.37, "DD-r²SCAN": 0.38, "HISS": 0.38, "r²SCAN": 0.37}, "part_of_each_relaxation_energy_from_ions_beyond_the_cell_eV": 0.28, "states": [{"charge": 3, "net_spin_μB": 0, "structure_in_HSE06": "One Hf lies between the sites, with 6 O at 1.99 to 2.29 Å and 1 As at 2.59 Å. One As lies between the sites, with 2 O at 1.79 to 1.83 Å and 2 Hf at 2.59 to 2.71 Å. A 4-fold site of O is empty, 3.34 Å from the Hf and 1.42 Å from the As. A 7-fold site of Hf is empty, 1.49 Å from the Hf and 1.16 Å from the As. The two empty sites are 2.24 Å apart. Those two atoms are 2.59 Å apart.", "relaxation_energy_eV": {"HSE06": 1.94, "DD-r²SCAN": 2.06, "HISS": 2.15, "r²SCAN": 1.83}, "phonon_energy_meV": {"HSE06": 37, "DD-r²SCAN": 38, "HISS": 39, "r²SCAN": 36}, "Huang_Rhys_factor": {"HSE06": 48.0, "DD-r²SCAN": 50.0, "HISS": 51.0, "r²SCAN": 46.0}}, {"charge": 2, "net_spin_μB": 1, "structure_in_HSE06": "One Hf lies between the sites, with 6 O at 1.99 to 2.28 Å and 1 As at 2.61 Å. One As lies between the sites, with 2 O at 1.82 to 2.35 Å and 2 Hf at 2.61 to 2.67 Å. A 4-fold site of O is empty, 3.27 Å from the Hf and 1.13 Å from the As. A 7-fold site of Hf is empty, 1.42 Å from the Hf and 1.36 Å from the As. The two empty sites are 2.24 Å apart. Those two atoms are 2.61 Å apart.", "relaxation_is_a_rough_one_from_an_extended_curve_in": "r²SCAN", "relaxation_energy_eV": {"HSE06": 1.5, "DD-r²SCAN": 1.59, "HISS": 1.64, "r²SCAN": 1.5}, "phonon_energy_meV": {"HSE06": 24, "DD-r²SCAN": 25, "HISS": 25, "r²SCAN": 24}, "Huang_Rhys_factor": {"HSE06": 53.0, "DD-r²SCAN": 57.0, "HISS": 58.0, "r²SCAN": 54.0}}], "electron_capture": {"reaction": "As_O(+3) + e⁻ → As_O(+2)", "centre": "attractive", "energy_released_eV": {"HSE06": 1.91, "DD-r²SCAN": 2.37, "HISS": 2.14, "r²SCAN": 1.66}, "barrier_rests_on_an_extended_curve_in": "HSE06, DD-r²SCAN, HISS and r²SCAN", "barrier_on_the_curves_eV": {"HSE06": 0.06, "HISS": 0.08, "r²SCAN": 0.01}, "Marcus's_barrier_eV": {"HSE06": 0.01, "DD-r²SCAN": 0.04, "HISS": 0.01, "r²SCAN": 0.0}, "emitted_light_eV": {"HSE06": 0.42, "DD-r²SCAN": 0.78, "HISS": 0.5}, "its_width_at_0_K_eV": {"DD-r²SCAN": 0.48}, "absorbed_light_that_frees_the_carrier_eV": {"HSE06": 3.86, "DD-r²SCAN": 4.43, "HISS": 4.29, "r²SCAN": 3.49}, "doubts_on_the_cross_section": "A value over 2.7e-14 cm² passes what s-wave scattering allows at 300 K, so it only shows that the capture is very fast.", "direct_multiphonon_cross_section_at_300_K_cm²": {"HSE06": 4.7e-14, "DD-r²SCAN": 2.2e-15, "HISS": 3e-14, "r²SCAN": 1.7e-13}, "its_range_among_the_hybrids_in_decades": 1.3, "in_HSE06": {"coupling_eV_per_u½Å": 0.012, "coupling_taken_at": "As_O(+2)", "Sommerfeld_factor_at_300_K": 31.0, "coefficient_at_300_K_cm³_per_s": 4.4e-07, "cross_section_cm²": {"150 K": 7.5e-14, "450 K": 3.9e-14}, "its_activation_energy_near_300_K_eV": -0.01}}, "hole_capture": {"reaction": "As_O(+2) + h⁺ → As_O(+3)", "centre": "repulsive", "energy_released_eV": {"HSE06": 3.81, "DD-r²SCAN": 4.21, "HISS": 4.44, "r²SCAN": 2.93}, "Marcus's_barrier_eV": {"HSE06": 0.63, "DD-r²SCAN": 0.78, "HISS": 0.86, "r²SCAN": 0.24}, "emitted_light_eV": {"HSE06": 1.86, "DD-r²SCAN": 2.15, "HISS": 2.29, "r²SCAN": 1.1}, "its_width_at_0_K_eV": {"HSE06": 0.56, "DD-r²SCAN": 0.57, "HISS": 0.58, "r²SCAN": 0.54}, "absorbed_light_that_frees_the_carrier_eV": {"HSE06": 5.3, "DD-r²SCAN": 5.8, "HISS": 6.08}, "doubts_on_the_cross_section": "A point charge overstates the repulsion of so heavy or weakly screened a carrier.", "direct_multiphonon_cross_section_at_300_K_cm²": {"HSE06": "under 1e-24", "DD-r²SCAN": "under 1e-24", "HISS": "under 1e-24", "r²SCAN": 4e-24}, "in_HSE06": {"coupling_eV_per_u½Å": 0.0023, "coupling_taken_at": "As_O(+3)", "Sommerfeld_factor_at_300_K": 6.9e-06}}, "agreement_between_methods": {"the_level_lies": {"in the gap's upper half": "HSE06, DD-r²SCAN, HISS and r²SCAN"}, "the_lower_barrier_on_the_curves_is": {"the electron's": "HSE06, DD-r²SCAN, HISS and r²SCAN"}, "the_electron's_capture_is": {"inverted": "HSE06, DD-r²SCAN, HISS and r²SCAN"}, "the_hole's_capture_is": {"inverted": "HSE06, DD-r²SCAN, HISS and r²SCAN"}, "range_of_λ_among_the_hybrids_as_percent_of_its_mean": 10}, "atoms_in_HSE06": {"orbital_that_takes_the_carrier": "By Löwdin's projections at x = 0.5 and one k-point, which can make like atoms differ, it has 40% on As1 (mostly p), 14% on O2 (mostly p), 13% on Hf2 (mostly d) and 9% on Hf3 (mostly d), and 2% on the half of the atoms that is furthest from the defect.", "bonds_and_near_distances_that_change_most_Å_from_+3_to_+2": ["O2–As1 1.832 → 2.350", "Hf5–O2 2.206 → 2.067", "Hf4–O2 2.276 → 2.143", "Hf6–O8 2.505 → 2.426", "Hf5–O12 2.112 → 2.181", "Hf7–O11 2.246 → 2.178"], "columns": "atom | place at x = 0, in Å from the defect's middle | move to x = 1, in Å | moments at x = 0 and 1, in μB | Bader charges likewise", "nearest_atoms": ["Hf1 | 1.00 -0.27 -1.47 | -0.04 0.00 0.07 | 0.00 0.01 | 2.59 2.60", "As1 | -0.29 -0.24 0.77 | 0.04 0.35 0.10 | 0.00 0.46 | 0.71 0.14", "O1 | 0.85 -1.09 1.86 | -0.05 0.12 0.04 | 0.00 0.01 | -1.31 -1.30", "O2 | -1.46 -1.65 0.88 | -0.14 -0.17 0.07 | 0.00 0.14 | -1.33 -1.33", "O3 | 1.39 -2.15 -0.96 | -0.01 -0.01 0.02 | 0.00 0.00 | -1.33 -1.34", "O4 | 2.05 0.53 0.04 | 0.12 -0.08 -0.03 | 0.00 0.03 | -1.35 -1.34", "O5 | -0.53 1.07 -1.77 | -0.02 0.00 -0.03 | 0.00 0.00 | -1.40 -1.40", "O6 | 2.19 1.24 -2.45 | -0.02 -0.01 0.01 | 0.00 0.00 | -1.39 -1.39", "O7 | 1.70 -1.09 -3.38 | -0.01 0.00 0.02 | 0.00 0.00 | -1.39 -1.40", "Hf2 | -0.23 2.53 2.48 | 0.01 -0.01 -0.04 | 0.00 0.10 | 2.73 2.67", "O8 | -1.31 3.24 0.74 | -0.04 0.06 -0.01 | 0.00 0.01 | -1.43 -1.43", "O9 | -0.84 -1.53 -2.00 | -0.01 0.01 0.02 | 0.00 0.00 | -1.40 -1.40", "O10 | -3.03 0.57 0.16 | -0.04 0.01 -0.03 | 0.00 0.01 | -1.37 -1.37", "Hf3 | -2.64 -0.12 2.12 | 0.03 -0.06 -0.03 | 0.00 0.09 | 2.67 2.66", "Hf4 | -0.28 -2.78 2.47 | -0.03 0.05 -0.06 | 0.00 0.01 | 2.79 2.78", "Hf5 | -1.99 -3.08 -0.71 | 0.01 0.03 0.05 | 0.00 0.02 | 2.80 2.79", "O11 | -0.89 -4.14 0.94 | 0.04 -0.07 0.00 | 0.00 0.01 | -1.40 -1.40", "Hf6 | -2.50 5.09 1.95 | 0.01 -0.01 -0.02 | 0.00 0.00 | 2.77 2.77", "O12 | -2.75 -3.75 -2.56 | 0.00 0.00 -0.01 | 0.00 0.00 | -1.35 -1.36", "Hf7 | 0.19 -5.71 -0.24 | 0.00 0.00 0.00 | 0.00 0.00 | 2.78 2.78"]}, "curves_in_HSE06": {"columns": "x | Q in u½Å | the cell's energy in eV above its own minimum, of As_O(+3) | of As_O(+2). Brackets mark a point that the curve leaves out, as one charge's electrons are changing their state there or before it, and a dash one that wasn't obtained.", "points": ["-0.72 | -3.06 | 2.661 | –", "-0.57 | -2.42 | 1.452 | –", "-0.41 | -1.72 | 0.641 | –", "-0.25 | -1.06 | 0.213 | (1.611)", "0.00 | 0.00 | 0.000 | 1.212", "0.25 | 1.06 | 0.152 | 0.700", "0.50 | 2.11 | 0.526 | 0.315", "0.75 | 3.17 | 1.042 | 0.079", "1.00 | 4.23 | 1.658 | 0.000", "1.33 | 5.64 | 2.599 | 0.140", "1.69 | 7.14 | 3.738 | 0.605", "2.04 | 8.63 | 5.042 | 1.419", "2.39 | 10.10 | (6.551) | 2.638"]}, "host_crystal": {"primitive_cell_Å": ["5.1136 0.0000 -0.0068", "0.0000 5.1816 0.0000", "-0.8647 0.0000 5.2237"], "supercell_matrix": [[-1, 2, -1], [1, 2, 1], [2, -1, -1]], "nearest_image_Å": 12.4, "means_over_directions_in_r²SCAN": {"optical_permittivity": 4.55, "static_permittivity": 17.6, "mean_longitudinal_optical_phonon_meV": 83}, "masses_of_one_band_and_valley_in_HSE06": {"electron": {"density_of_states": 1.6, "harmonic_mean": 1.3}, "hole": {"density_of_states": 3.1, "harmonic_mean": 2.7}}}, "notes_on_the_results": {"notes_with_values_in_HSE06_unless_they_name_another_method": ["In As_O(+3), As has left its site.", "This As_O(+2) lies 0.50 eV above the lowest that was found at that charge, which lies on site 2 of O's 2 kinds (3 Hf at a mean 2.08 Å in the crystal). The level between the two charges' lowest states, which needs a change of site, is at 3.31 eV from the valence band's edge.", "In As_O(+2), As has left its site.", "As_O(+2) is never the lowest charge (a negative U), by at least 0.30 eV: +3 and +1 are equal at 3.01 eV from the valence band's edge, though their lowest states and its own aren't all on one kind of site."]}, "run_times": ["HSE06 relaxation and search for lower electronic states in our DFT code, 4 runs (144 atoms): 27 to 39 s each on one H200.", "HSE06 in our DFT code: both charges' relaxations, the points of both curves, and the searches for lower electronic states (144 atoms): 220 s on one H200.", "HSE06 relaxation of the perfect supercell, and band edges in the primitive cell, in our DFT code (144 atoms): 19 s on one H200.", "HSE06 electron–phonon couplings with the band edges in our DFT code (144 atoms): 156 s on one H200.", "DD-r²SCAN in our DFT code: both charges' relaxations, the points of both curves, and the searches for lower electronic states (144 atoms): 296 s on one H200.", "DD-r²SCAN relaxation of the perfect supercell, and band edges in the primitive cell, in our DFT code (144 atoms): 17 s on one H200.", "HISS in our DFT code: both charges' relaxations, the points of both curves, and the searches for lower electronic states (144 atoms): 272 s on one H200.", "HISS relaxation of the perfect supercell, and band edges in the primitive cell, in our DFT code (144 atoms): 49 s on one H200.", "r²SCAN in our DFT code: both charges' relaxations, the points of both curves, and the searches for lower electronic states (144 atoms): 807 s on 32 vCPUs (AMD EPYC).", "r²SCAN relaxation of the perfect supercell, and band edges in the primitive cell, in our DFT code (144 atoms): 20 s on 32 vCPUs (AMD EPYC)."]}